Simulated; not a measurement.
{"formula": "Ca2AuZn7", "space_group": "P-4m2", "property": "Mössbauer parameters", "of": {"nucleus": "197Au"}, "method": {"name": "r²SCAN", "program": "dft", "known_error": "Those of linear gold(I) were 11 to 38% too small, and those of square-planar gold(III) up to 1.9 mm/s off, most of all where the measured one is near zero."}, "notes": ["Spin–orbit coupling is left out, which can move the gradients at and beside Au. In our tests it moved some heavy elements' by next to nothing, and Bi's in Bi₂Se₃ by over half.", "The line was fitted to shifts from −1.47 to +2.45 mm/s, so one outside that range may be further off."], "structure": {"cell": {"a": 4.146, "c": 10.918}, "sites": [["Ca", "2g", 0, 0.5, 0.2538], ["Au", "1a", 0, 0, 0], ["Zn", "1b", 0.5, 0.5, 0], ["Zn", "1c", 0.5, 0.5, 0.5], ["Zn", "1d", 0, 0, 0.5], ["Zn", "2g", 0, 0.5, 0.6328], ["Zn", "2g", 0, 0.5, 0.8583]], "relaxed_in": "r²SCAN", "starting_structure": "a calculated one from the Alexandria database"}, "values": {"sites": {"Au": {"isomer_shift_mm_per_s": null, "quadrupole_splitting_mm_per_s": -0.62, "Vzz_1e21_V_per_m2": -5.85, "asymmetry": 0, "Vzz_axis": "along c"}}}, "ground_state": {"method": "r²SCAN", "program": "dft", "energy_above_hull_meV_per_atom": 60, "magnetic_order": "none"}, "notes_on_the_results": {"notes": ["The parameters are for atoms at rest. Velocities are for the γ ray of 77.3 keV. The splitting has the sign of eQVzz, for the ground level's tabulated quadrupole moment Q of +547 mb (Stone, IAEA, INDC(NDS)-0833, 2021).", "At Au the isomer shift comes out as +4.14 mm/s.", "By Löwdin's projections in the DFT code, Au's d orbitals hold 9.77 electrons, and dxy + dx²−y² − (dxz + dyz)/2 − dz² is +0.01, with z along the axis of Vzz. These counts move charge from anions to cations, so they compare only between sites with like neighbours, and to about 0.03 electron. A positive imbalance makes Vzz more positive, but uneven p orbitals, which aren't counted, often outweigh it.", "The isomer shift is against a source in Pt, from the density at the nucleus by a straight line that is fitted to the measured shifts of 12 sites. It misses those by nearly a fifth of their range, so the shift isn't given as a value."]}, "run_times": {"this_property": ["r²SCAN single point with electric field gradients (10 atoms, 2,000 k-points): 55 s on 4 vCPUs (Intel Xeon).", "r²SCAN single point with electric field gradients on a coarser k-mesh as a check (10 atoms, 968 k-points): 78 s on 4 vCPUs (Intel Xeon).", "r²SCAN single point (10 atoms, 432 k-points): 47 s on 4 vCPUs (AMD EPYC).", "Together these used 12 vCPU-minutes."]}}